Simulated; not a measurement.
{"formula": "BiSCl", "space_group": "Pnma", "property": "Bader charges", "method": {"name": "r²SCAN+rVV10, with Bader's analysis of the density", "program": "our DFT code", "known_error": "In our tests on over 100 crystals, our DFT code's and VASP's mean charges of an element differed by 0.01 e in the median, and by about 0.3 e at most, in perchlorates, where our DFT code's match a calculation with all the electrons."}, "notes": ["A Bader charge is not an oxidation state: in a salt it's usually smaller, and in an alloy it also counts how the atoms share the space.", "Our own script averages the atoms' charges, and gives any maximum of the density on a bond between two like atoms of a non-metal or metalloid to those atoms.", "The values leave out spin–orbit coupling.", "The remaining notes are on the crystal's structure and ground state.", "Without spin–orbit coupling, the gap in r²SCAN+rVV10 of a compound of Pb, Bi or Po can be far wider than the real one, as it is in PbTe and Bi₂Te₃.", "With spin–orbit coupling a gap in r²SCAN+rVV10 is usually too narrow, so it needn't be nearer the real one than the gap without."], "values": {"mean_charges_e": {"Bi": 1.48, "S": -0.81, "Cl": -0.67}, "mean_basin_volumes_Å3": {"Bi": 22.1, "S": 26.0, "Cl": 29.1}}, "structure": {"cell": {"a": 7.815, "b": 3.99, "c": 9.898}, "sites": [["Bi", "4c", 0.1394, 0.25, 0.1342], ["S", "4c", 0.3225, 0.25, 0.451], ["Cl", "4c", 0.0175, 0.25, 0.6909]], "relaxed_in": "r²SCAN+rVV10", "starting_structure": "a measured one from the Crystallography Open Database"}, "ground_state": {"method": "r²SCAN+rVV10", "program": "our DFT code", "energy_above_hull_meV_per_atom": 0, "magnetic_order": "none"}, "run_times": {"this_property": ["Our DFT code, r²SCAN+rVV10 single point with Bader charges (12 atoms, 126 k-points): 20 s on 4 vCPUs (AMD EPYC)."]}}